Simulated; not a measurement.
{"formula": "Cr3Ni6Rh2", "space_group": "P-1", "property": "magnetic ground state among collinear orders", "method": {"name": "r²SCAN", "program": "dft", "known_error": "On metals of V to Ni other than oxides and halides in our tests, it told rightly whether a magnet has a net moment or is an antiferromagnet in 82 of 96, made strong magnets' net moments 14% too large on average, and gave moments to 13 of 22 that have no magnetic order. Its competing phases and elements may have used any of our builds. Put on one zero, their energies agreed within 0.13 meV per atom in nine of ten, but about one magnetic run in fifty ended in another state."}, "notes": ["The moments are spins alone, and a site's is that within a sphere whose radius is about 0.4 of its atom's shortest bond.", "A label such as Cr1 counts that element's sites, in the structure's order.", "r²SCAN puts the magnetic metals Cr, Fe and Co too low in energy beside many of their compounds, so one that has been made can seem unstable, most of all where that element is among its competing phases.", "Plain r²SCAN's moments in the antiferromagnetic metals that we tested were about right where the measured ones are large, but 1 to 2 μB too high where those are about 2 μB or less. Plain r²SCAN also gives moments, small or large, to many metals that have no magnetic order."], "caution": "Some of these results are doubtful; see the notes after them.", "structure": {"cell": {"a": 4.44, "b": 5.677, "c": 5.708, "alpha": 107.51, "beta": 97.26, "gamma": 104.91}, "sites": [["Cr", "1a", 0, 0, 0], ["Cr", "2i", 0.0977, 0.3732, 0.8168], ["Ni", "2i", 0.1826, 0.7239, 0.6368], ["Ni", "2i", 0.3586, 0.4506, 0.2704], ["Ni", "2i", 0.4562, 0.8156, 0.0834], ["Rh", "2i", 0.2757, 0.0916, 0.4507]], "relaxed_in": "r²SCAN", "starting_structure": "a calculated one from the Alexandria database"}, "values": {"magnetic_order": "antiferromagnetic", "kind_of_order_is_decided_in_this_method": true, "net_moment_μB_per_formula_unit": 0.0, "site_moments_μB": {"Cr1": [2.56, -2.56], "Cr2": [2.54, -2.54], "Ni1": [0.06, -0.06], "Ni2": [0.11, -0.11], "Ni3": [0.12, -0.12], "Rh": [0.16, -0.16]}, "list_of_orders": [{"order": "the ground state's order (spins opposed in all of the Cr2–Cr2 pairs at 2.65 Å, all of the Cr1–Cr2 pairs at 2.70 Å, none of the Cr2–Cr2 pairs at 3.49 Å and all at 4.28 Å)", "energy_meV_per_magnetic_atom": -186}, {"order": "spins opposed in all of the Cr2–Cr2 pairs at 2.65 Å, all of the Cr1–Cr2 pairs at 2.70 Å, none of the Cr2–Cr2 pairs at 3.49 Å and none at 4.28 Å", "energy_meV_per_magnetic_atom": -185}, {"order": "spins opposed in none of the Cr2–Cr2 pairs at 2.65 Å, all of the Cr1–Cr2 pairs at 2.70 Å, all of the Cr2–Cr2 pairs at 3.49 Å and all at 4.28 Å", "energy_meV_per_magnetic_atom": -142}, {"order": "parallel spins", "energy_meV_per_magnetic_atom": 0}]}, "ground_state": {"method": "r²SCAN", "program": "dft", "energy_above_hull_meV_per_atom": 71}, "notes_on_the_results": {"notes": ["By their coarse meshes of k-points, the list's energies can be several meV off.", "Spins are opposed in all of the Cr2–Cr2 pairs at 2.55 Å and in all of the Cr1–Cr2 pairs at 2.60 Å. The spins form alternating (1 −1 0) layers, 1.1 to 1.7 Å apart.", "This is the lowest state found from 18 collinear starts. The list's distances and energies, per Cr, are from rougher runs with fewer k-points, on the structure relaxed from parallel spins. With the two compared states relaxed and with the full k-points, this state lies 214 meV per Cr below parallel spins. The list leaves out further states, from −136 up."]}}